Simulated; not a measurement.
{"formula": "BaHAsO4·H2O", "space_group": "Pbca", "property": "relaxed structure and formation energy", "method": {"name": "r²SCAN", "program": "dft", "known_error": "On oxides and halides in our tests, it missed measured formation enthalpies by 0.07 eV per atom and volumes by 1% on average. Its competing phases and elements may have used any of our builds. Put on one zero, their energies agreed within 0.13 meV per atom in nine of ten, but about one magnetic run in fifty ended in another state."}, "notes": ["The hull is built from a list of measured and predicted phases of these elements, in the same method. Most of those were relaxed by a learned potential and then loosely by DFT, which in a few left the potential's cell as it was.", "The formation energy leaves out zero-point energy, which matters with so much hydrogen.", "A label such as H1 counts that element's sites, in the structure's order.", "The formation energy is relative to bcc Ba, H₂ molecules, black As (not its usual form) and O₂ molecules.", "Our list of phases has no other structure of this formula, so none was compared.", "The gap in r²SCAN is typically 20 to 30% too narrow, by our tests."], "values": {"formation_energy_eV_per_atom": -1.738, "energy_above_hull_meV_per_atom": 0, "cohesive_energy_eV_per_atom": 4.35, "band_gap_eV": 4.96, "gap_is_direct": true, "least_direct_gap_eV": 4.96, "density_g_per_cm3": 3.93, "volume_Å3_per_atom": 12.47, "magnetic_order": "none", "dimensions_of_bonding": 3, "is_polar": false, "nearest_neighbours_Å": {"H–O": 0.98, "As–O": 1.67, "Ba–O": 2.72}, "neighbours": {"Ba": "9 O at 2.72 to 3.21 Å [1 more O at 3.83 Å]", "H1": "1 O at 0.98 Å, facing 1 O at 1.75 Å (O–H···O 154°)", "H2 and H3": "1 O at 0.98 to 1.00 Å, facing 1 O at 1.66 to 1.72 Å (O–H···O 169 to 170°)", "As": "4 O (1 at 1.67, 2 at 1.68 and 1 at 1.77 Å) [AsO₄ tetrahedron, angles 103 to 115°]", "O1": "1 As at 1.68 Å and 2 Ba at 2.77 and 2.81 Å", "O2": "1 H at 1.66 Å (bonded to another atom), 1 As at 1.68 Å and 1 Ba at 2.74 Å", "O3": "2 H at 0.98 Å (107° apart) and 2 Ba at 2.72 and 2.93 Å (Ba–O–Ba 113°)", "O4": "1 As at 1.67 Å and 3 Ba (1 at 2.80, 1 at 2.81 and 1 at 3.21 Å)", "O5": "1 H at 1.00 Å, 1 As at 1.77 Å and 1 Ba at 3.06 Å"}, "lowest_mixture_of_other_formulas": [{"formula": "BaHAsO4", "space_group": "Pbca", "share_of_atoms": 0.7, "formation_energy_eV_per_atom": -2.03, "structure_is_from": "the Materials Project"}, {"formula": "H2O", "space_group": "Cmc2_1", "share_of_atoms": 0.3, "formation_energy_eV_per_atom": -1.045, "structure_is_from": "the Materials Project"}], "energy_above_that_mixture_meV_per_atom": -4}, "measured": ["Measured at an unlisted temperature: a = 7.752 Å, b = 8.759 Å and c = 14.668 Å (Jiménez et al., American Mineralogist 89, 601, 2004; COD 9003380). The relaxed volume is 0.1% larger. In the measured cell, the relaxed fractional coordinates put every atom but H within 0.04 Å of its measured place, and every H within 0.88 Å. A measured place of H is often rough, above all where it was found with X-rays, which hardly see H and put it too near the atom that it is bonded to.", "Measured on BaHAsO4(H2O) (phase not stated): density 3.93 g/cm³ (293 K).", "Measured on BaHAsO4(H2O) (orthorhombic): density 3.93 g/cm³.", "Measured on BaHAsO4(H2O) (phase not stated): formation enthalpy -412.6 kcal/mol (298 K).", "Measured on BaHAsO4(H2O) (phase not stated): formation enthalpy -411.5 kcal/mol, or -1.784 eV/atom (298 K).", "Measured on BaHAsO4(H2O) (phase not stated): formation enthalpy -411.5 kcal/mol (298 K).", "Measured: volume 12.45 Å³/atom (diffraction)."], "structure": {"cell": {"a": 7.811, "b": 8.729, "c": 14.625}, "sites": [["Ba", "8c", 0.1383, 0.1847, 0.0826], ["H", "8c", 0.0471, 0.6745, 0.6329], ["H", "8c", 0.0951, 0.5992, 0.7277], ["H", "8c", 0.2747, 0.2548, 0.3081], ["As", "8c", 0.1513, 0.0602, 0.3866], ["O", "8c", 0.0089, 0.6616, 0.0667], ["O", "8c", 0.0913, 0.6107, 0.8453], ["O", "8c", 0.1196, 0.5964, 0.6617], ["O", "8c", 0.183, 0.5565, 0.4589], ["O", "8c", 0.2135, 0.1609, 0.2872]], "relaxed_in": "r²SCAN", "before_relaxation": {"source": "a measured one from the Crystallography Open Database", "space_group": "Pbca", "cell": {"a": 7.752, "b": 8.759, "c": 14.668}, "sites": [["Ba", "8c", 0.1391, 0.1854, 0.0822], ["H", "8c", 0.0369, 0.6508, 0.6272], ["H", "8c", 0.0413, 0.578, 0.7176], ["H", "8c", 0.1687, 0.2429, 0.2884], ["As", "8c", 0.1513, 0.0594, 0.3872], ["O", "8c", 0.0094, 0.6609, 0.066], ["O", "8c", 0.0906, 0.6104, 0.8461], ["O", "8c", 0.1202, 0.5951, 0.6626], ["O", "8c", 0.1834, 0.5544, 0.4587], ["O", "8c", 0.214, 0.1582, 0.2888]]}}, "notes_on_the_results": {"notes": ["DFT reaches this structure both by itself and after a learned potential has taken the relaxation's first steps. No distortion of lower symmetry was looked for, except any that an order of spins or orbitals brings, so the crystal may be unstable against one.", "Through its 9 O, Ba shares edges with 5 Ba and 1 As, and corners with 5 As. Through its 4 O, As shares an edge with 1 Ba, and corners with 5 Ba.", "The relaxed crystal is itself among the listed phases, one from the Materials Project, and the Materials Project or the COD lists a sample in its space group.", "No moments survive from a start with parallel spins.", "The band gap is direct, at Γ. The valence bands are as high at a point near k = (0, 0.33, 0.44), to within 0.01 eV. Here k is in the reciprocal axes of the conventional cell."]}, "run_times": {"relaxation_and_ground_state": ["The learned potential PET-MAD, first guess at the structure, which DFT may not use (80 atoms): 27 s on 4 vCPUs (AMD EPYC).", "r²SCAN single point, 3 runs (80 atoms): from 68 s (48 k-points) to 1.7 min (12 k-points, spin-polarised) on 4 vCPUs (Intel Xeon), summing to 4.5 min.", "r²SCAN relaxation, 2 runs (80 atoms): 75 s (12 k-points, 6 steps) and 83 s (8 k-points, 10 steps) on 4 vCPUs (Intel Xeon).", "r²SCAN single point with band energies, 2 runs (80 atoms, 12 k-points): 4 s (bands at 51 k-points) and 5 s (bands at 18 k-points) on one H100 GPU.", "Together these used 30 vCPU-minutes and 9 s of an H100."]}}